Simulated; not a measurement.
{"formula": "Zr3Rh2AuAl3", "space_group": "P-62m", "property": "Mössbauer parameters", "of": {"nucleus": "197Au"}, "method": {"name": "r²SCAN", "program": "dft", "known_error": "Those of linear gold(I) were 11 to 38% too small, and those of square-planar gold(III) up to 1.9 mm/s off, most of all where the measured one is near zero."}, "notes": ["Spin–orbit coupling is left out, which can move the gradients at and beside Au. In our tests it moved some heavy elements' by next to nothing, and Bi's in Bi₂Se₃ by over half.", "The line was fitted to shifts from −1.47 to +2.45 mm/s, so one outside that range may be further off."], "values": {"sites": {"Au": {"isomer_shift_mm_per_s": null, "quadrupole_splitting_mm_per_s": 2.81, "Vzz_1e21_V_per_m2": 26.5, "asymmetry": 0, "Vzz_axis": "along c"}}}, "structure": {"cell": {"a": 7.274, "c": 3.464}, "sites": [["Zr", "3f", 0.4034, 0, 0], ["Rh", "2d", "1/3", "2/3", 0.5], ["Au", "1a", 0, 0, 0], ["Al", "3g", 0.7306, 0, 0.5]], "relaxed_in": "r²SCAN", "starting_structure": "a calculated one from the Open Quantum Materials Database"}, "ground_state": {"method": "r²SCAN", "program": "dft", "energy_above_hull_meV_per_atom": 43, "magnetic_order": "none"}, "notes_on_the_results": {"notes": ["The parameters are for atoms at rest. Velocities are for the γ ray of 77.3 keV. The splitting has the sign of eQVzz, for the ground level's tabulated quadrupole moment Q of +547 mb (Stone, IAEA, INDC(NDS)-0833, 2021).", "At Au the isomer shift comes out as +5.84 mm/s.", "By Löwdin's projections in the DFT code, Au's d orbitals hold 9.49 electrons, and dxy + dx²−y² − (dxz + dyz)/2 − dz² is −0.03, with z along the axis of Vzz. These counts move charge from anions to cations, so they compare only between sites with like neighbours, and to about 0.03 electron. A positive imbalance makes Vzz more positive, but uneven p orbitals, which aren't counted, often outweigh it.", "The isomer shift is against a source in Pt, from the density at the nucleus by a straight line that is fitted to the measured shifts of 12 sites. It misses those by nearly a fifth of their range, so the shift isn't given as a value."]}, "run_times": {"this_property": ["r²SCAN single point with electric field gradients (9 atoms, 2,904 k-points): 2.3 min on 4 vCPUs (Intel Xeon).", "r²SCAN single point with electric field gradients on a coarser k-mesh as a check (9 atoms, 1,458 k-points): 42 s on 4 vCPUs (Intel Xeon).", "r²SCAN single point (9 atoms, 686 k-points): 25 s on 4 vCPUs (AMD EPYC).", "Together these used 14 vCPU-minutes."]}}